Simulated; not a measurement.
{"formula": "ScSbSe3", "space_group": "P2_1/m", "property": "point defect", "of": {"defect": "Se vacancy", "site": ["Se", "2e", 0.397, 0.25, 0.1587]}, "method": {"name": "HSE06 supercell at one k-point, with the atoms held where r²SCAN+rVV10 left them after a search in PBEsol, and corrected for its size", "program": "VASP 6.6.1, with our DFT code for the band gap and the permittivities, and pydefect 0.10.1 for the correction", "known_error": "Seven anion vacancies' levels were 0.5 eV from measured ones on average."}, "notes": ["Charges from +2 to 0 were calculated, in a supercell of 50 atoms whose images lie 10.5 Å apart. There, at one mean-value k-point, away from Γ, VASP relaxed nine defect structures with PBEsol, and then, with r²SCAN+rVV10, the best at each charge that the defect held. A relaxation stops, often at its first step in the second functional, once it is predicted to gain under 4 meV more in the first or 8 meV in the second, and that gain is counted. One that runs out of steps may have up to 50 meV left. The size correction (after Kumagai and Oba) uses a static permittivity of 8 to 26 by axis. Of three sites it is on the one that is lowest at a charge of +2, by 0.25 and 0.48 eV in PBEsol. Its other charges were started only there, and on another site its levels may differ.", "The remaining notes are on the crystal's structure and ground state.", "Without spin–orbit coupling, a narrow gap in r²SCAN+rVV10 of a compound of Sb, Te, Hg or Tl can be too wide as well as too narrow."], "caution": "Some of these results are doubtful; see the notes after them.", "structure": {"cell": {"a": 7.007, "b": 3.888, "c": 9.657, "beta": 89.94}, "sites": [["Sc", "2e", 0.0688, 0.25, 0.326], ["Sb", "2e", 0.4195, 0.25, 0.7017], ["Se", "2e", 0.0876, 0.25, 0.8323], ["Se", "2e", 0.397, 0.25, 0.1587], ["Se", "2e", 0.7772, 0.25, 0.5095]], "relaxed_in": "r²SCAN+rVV10", "starting_structure": "a calculated one from the Alexandria database"}, "values": {"host_band_gap_eV": 1.13, "stable_charges": [2, 0], "further_charges_may_be_stable": true, "transition_levels": [{"charges": "+2/0", "above_valence_band_eV": 0.22, "below_conduction_band_eV": 0.91}]}, "ground_state": {"method": "r²SCAN+rVV10", "program": "our DFT code", "energy_above_hull_meV_per_atom": 27, "magnetic_order": "none"}, "notes_on_the_results": {"notes": ["VASP then ran HSE06 on three of the defect's structures and on the perfect cell, with the atoms held. Those are the states that were stable in r²SCAN or might become so, and the hybrid hasn't tested any other charge. The valence-band top is the perfect cell's highest level, moved by r²SCAN's step from its k-point to the true top, and the gap of 1.1 eV is HSE06's by our DFT code. These values leave out spin–orbit coupling, which narrows the ground state's gap by 0.04 eV.", "As the Fermi level rises through the gap, the defect's charge goes from +2 to 0. (+2/0) lies 0.22 eV above the valence-band top and 0.91 eV below the conduction-band bottom. It takes more than one electron at once (negative U), and there the charge +1 lies 0.13 eV higher. No negative state was found to be stable in the gap.", "Counting from the valence-band top, the study from r²SCAN+rVV10's energies, in the same gap, has (+2/0) at 0.03 eV. Not all of that study's levels are settled.", "At a charge of +2, its 2 nearest Sb (at first 2.69 Å away) move about 0.2 Å outwards, and its nearest Sc (at first 2.81 Å away) moves about 0.25 Å outwards. At a charge of 0, its 2 nearest Sb (at first 2.69 Å away) move about 0.2 Å inwards, and its nearest Sc (at first 2.81 Å away) moves about 0.25 Å outwards.", "No run was made at a negative charge, since the search stops where PBEsol shows no level of the defect's own for more electrons, so such a state isn't ruled out. That near the valence-band top, and at so high a charge, (+2/0) may not lie in the gap at all, given the error of the correction for the cell's size. Not every starting structure settled in the search for a distortion that traps an electron at a charge of +2, so a lower state at a charge of +1 may have been missed.", "The study in r²SCAN has these doubts, which the hybrid hasn't tested. With the Fermi level at the conduction-band bottom, Sb on Se's site and a distant vacancy of Sb together cost 3.0 eV less, so there this vacancy may turn into such a pair."]}, "run_times": {"this_property": ["Our DFT code, r²SCAN single point, 2 runs (10 atoms): 7 s (36 k-points) and 13 s (144 k-points) on 4 vCPUs (AMD EPYC).", "Our DFT code, r²SCAN single point with band energies (10 atoms, 96 k-points, bands at 139 k-points): 12 s on 16 vCPUs (AMD EPYC).", "Our DFT code, r²SCAN single point with band energies, 2 runs (10 atoms): 13 s (72 k-points, bands at 4 k-points) and 18 s (96 k-points, bands at 40 k-points) on 4 vCPUs (AMD EPYC).", "Our DFT code, HSE06 single point with band energies (10 atoms, 72 k-points, bands at 2 k-points): 2.9 min on 16 vCPUs (AMD EPYC).", "Our DFT code, r²SCAN DFPT Γ-point phonons, permittivity and Born charges with their ground state (10 atoms, 96 k-points, further k-points of its own for the field's response): 82 s on 16 vCPUs (AMD EPYC).", "pydefect, finite-size charge corrections, 10 runs: 2 to 4 s each on 4 vCPUs, summing to 24 s.", "Its runs, timed or not, include those on the perfect crystal, and the semilocal search for the defect's structures."]}}